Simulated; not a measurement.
{"formula": "C12H20N2O2S", "space_group": "P2_1", "property": "band gap", "method": {"name": "HSE06, without phonons or spin–orbit coupling, but for the values that name the coupling", "program": "dft", "known_error": "In our tests on crystals of molecules or rare-gas atoms, HSE06's gap was 2 to 4.6 eV narrower than our G₀W₀'s and 3.8 narrower than one measured band gap, though 0.3 above one edge of absorption."}, "notes": ["HSE06's band edges were sought on its k-mesh, at points where the ground state's bands lie at or near their edges, and where its own levels pointed to a narrower gap. So a place that symmetry doesn't fix is usually taken from those bands, and is only rough.", "Coordinates of k are in the reciprocal axes of the conventional cell."], "values": {"band_gap_eV": 5.44, "gap_type": "indirect, but nearly direct", "valence_top_at": "near k = (0.5, 0.39, 0)", "conduction_bottom_at": "zone-boundary point k = (0.5, 0, −0.5)", "least_direct_gap_eV": 5.45, "least_direct_gap_at": "near k = (0.5, 0.28, 0)", "band_gap_with_spin_orbit_eV": 5.44}, "structure": {"cell": {"a": 5.117, "b": 8.435, "c": 15.588, "beta": 95.67}, "sites": [["C", "2a", 0.0339, 0, 0.0812], ["C", "2a", 0.0284, 0.5604, 0.7625], ["C", "2a", 0.0678, 0.1234, 0.1533], ["C", "2a", 0.0583, 0.1178, 0.5396], ["C", "2a", 0.0758, 0.7825, 0.1915], ["C", "2a", 0.1114, 0.9052, 0.2635], ["C", "2a", 0.1744, 0.8464, 0.109], ["C", "2a", 0.1861, 0.7628, 0.6671], ["C", "2a", 0.2573, 1.0042, 0.5842], ["C", "2a", 0.2546, 0.8496, 0.882], ["C", "2a", 0.4188, 0.0857, 0.6585], ["C", "2a", 0.4257, 0.932, 0.5194], ["H", "2a", 0.0482, 0.5621, 0.5166], ["H", "2a", 0.0824, 0.653, 0.4159], ["H", "2a", 0.0346, 0.8622, 0.3222], ["H", "2a", 0.1087, 0.0484, 0.0234], ["H", "2a", 0.133, 0.2526, 0.8216], ["H", "2a", 0.1437, 0.7595, 0.057], ["H", "2a", 0.1564, 0.223, 0.5181], ["H", "2a", 0.1763, 0.4773, 0.9344], ["H", "2a", 0.1989, 0.2192, 0.3186], ["H", "2a", 0.1774, 0.6726, 0.2114], ["H", "2a", 0.2404, 0.5401, 0.7736], ["H", "2a", 0.2763, 0.1543, 0.1664], ["H", "2a", 0.2925, 0.1236, 0.7072], ["H", "2a", 0.3208, 0.9305, 0.28], ["H", "2a", 0.3046, 0.8584, 0.4737], ["H", "2a", 0.3869, 0.8672, 0.1193], ["H", "2a", 0.415, 0.3616, 0.4488], ["H", "2a", 0.4297, 0.5079, 0.3111], ["H", "2a", 0.4884, 0.6909, 0.3659], ["H", "2a", 0.4909, 0.527, 0.5169], ["O", "2a", 0.0868, 0.8833, 0.6177], ["O", "2a", 0.42, 0.7319, 0.6831], ["N", "2a", 0.0128, 0.178, 0.3048], ["N", "2a", 0.0685, 0.7659, 0.8725], ["S", "2a", 0.4906, 0.9711, 0.8987]], "relaxed_in": "r²SCAN+rVV10", "starting_structure": "a measured one from the Crystallography Open Database"}, "ground_state": {"method": "r²SCAN+rVV10", "program": "dft", "energy_above_hull_meV_per_atom": 127, "band_gap_eV": 4.57, "magnetic_order": "none"}, "notes_on_the_results": {"notes": ["Spin–orbit coupling doesn't change the gap in r²SCAN on this structure, and so is taken not to change HSE06's."]}, "run_times": {"this_property": ["HSE06 single point with band energies (74 atoms, 18 k-points, bands at 8 k-points): 45 s on 32 vCPUs (Intel Xeon).", "r²SCAN single point, 2 runs (74 atoms): 14 s (16 k-points) and 46 s (72 k-points) on 16 vCPUs (Intel Xeon).", "r²SCAN single point with band energies, 3 runs (74 atoms, 16 k-points): from 35 s (bands at 24 k-points) to 78 s (bands at 37 k-points) on 16 vCPUs (Intel Xeon), summing to 2.9 min.", "r²SCAN+SOC single point with band energies (74 atoms, 16 k-points, with a search for the band edges over many further k-points): 4.4 min on 16 vCPUs (Intel Xeon).", "Together these used 2.6 vCPU-hours.", "Of these, the runs added for a study of the band edges with spin–orbit coupling (methods run: r²SCAN, r²SCAN+SOC) used 2.2 vCPU-hours.", "A calculation may also rest on runs that weren't added for it."]}}